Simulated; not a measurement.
{"formula": "SiC", "space_group": "R3m", "property": "point defect", "of": {"defect": "Ni on Si's site", "site": ["Si", "3a", 0, 0, 0.7084]}, "method": {"name": "r²SCAN supercell at one k-point, searched from several starting structures in PBEsol, corrected for its size, and set against HSE06's band edges", "program": "VASP 6.6.1, with our DFT code for the band edges and the permittivity, and pydefect 0.10.1 for the correction", "known_error": "Twenty-nine levels of Ti to Cu, nearly all in tetrahedral semiconductors, were 0.2 eV from measured ones on average, but both in gaps of over 3.5 eV were 0.8 too high; formation energies were 0.5 eV off for Schottky and Frenkel pairs, nearly all in halides, and a like calculation of neutral oxygen vacancies was 0.8 eV off."}, "notes": ["The remaining notes are on the crystal's structure and ground state.", "The gap in r²SCAN is typically 20 to 30% too narrow, by our tests."], "caution": "Some of these results are doubtful; see the notes after them.", "structure": {"cell": {"a": 3.079, "c": 60.41}, "sites": [["Si", "3a", 0, 0, 0], ["Si", "3a", 0, 0, 0.0834], ["Si", "3a", 0, 0, 0.2083], ["Si", "3a", 0, 0, 0.2917], ["Si", "3a", 0, 0, 0.4584], ["Si", "3a", 0, 0, 0.5833], ["Si", "3a", 0, 0, 0.7084], ["Si", "3a", 0, 0, 0.8333], ["C", "3a", 0, 0, 0.0312], ["C", "3a", 0, 0, 0.1146], ["C", "3a", 0, 0, 0.2395], ["C", "3a", 0, 0, 0.3229], ["C", "3a", 0, 0, 0.4896], ["C", "3a", 0, 0, 0.6147], ["C", "3a", 0, 0, 0.7397], ["C", "3a", 0, 0, 0.8646]], "relaxed_in": "r²SCAN", "starting_structure": "a measured one from the Crystallography Open Database"}, "values": {"host_band_gap_eV": 2.61, "stable_charges": [2, 1, 0, -1], "transition_levels": [{"charges": "+2/+1", "above_valence_band_eV": 0.24, "below_conduction_band_eV": 2.37}, {"charges": "+1/0", "above_valence_band_eV": 0.82, "below_conduction_band_eV": 1.79}, {"charges": "0/-1", "above_valence_band_eV": 1.44, "below_conduction_band_eV": 1.17}], "formation_energy_with_fermi_level_at_valence_band_top_eV": {"+2": 3.2, "+1": 3.44, "0": 4.26, "-1": 5.7, "-2": 8.38}, "formation_energy_with_fermi_level_in_mid_gap_eV": 4.26, "growth_for_these_energies": {"favours_the_defect": "most", "chemical_potentials_from_elements_at_0_K_eV": {"Ni": -0.49, "Si": -0.6}, "in_equilibrium_with": ["elemental C", "solid Ni₂Si from the Materials Project"]}, "unpaired_electrons": {"+2": 0, "+1": 1, "0": 2, "-1": 3}, "capture_of_a_carrier": {"charge_before": -1, "captures": "hole", "zero_phonon_line_eV": 1.44, "relaxation_energy_eV": 0.25, "mean_phonon_energy_meV": 89, "huang_rhys_factor": 2.8, "classical_barrier_to_nonradiative_capture_eV": 1.44, "emission_peak_if_radiative_eV": 1.19, "emission_width_at_300_K_eV": 0.36}}, "ground_state": {"method": "r²SCAN", "program": "our DFT code", "energy_above_hull_meV_per_atom": 0, "magnetic_order": "none"}, "notes_on_the_results": {"notes": ["Charges from +2 to −4 were calculated, in a supercell of 144 atoms whose images lie 9.2 Å apart. There, at one mean-value k-point, away from Γ, VASP relaxed 35 defect structures with PBEsol, and then, with r²SCAN, the best at each charge that the defect held. A relaxation stops, often at its first step in the second functional, once it is predicted to gain under 4 meV more in the first or 8 meV in the second, and that gain is counted. One that runs out of steps may have up to 50 meV left. The size correction (after Kumagai and Oba) uses a static permittivity of 9.8 to 10.1 by axis. Of three sites it is on the one that is lowest at a charge of −2, by 0.07 and 0.14 eV in PBEsol. Its other charges were started only there, and on another site its levels may differ. Of the eight sites that Si has, only three were calculated.", "Aligned by the mean electrostatic potential, HSE06's valence-band top lies 0.49 eV below r²SCAN's, and its conduction-band bottom 0.02 eV above r²SCAN's, whose gap is 2.10 eV with the supercell's settings. Unless it is said below, a deep level stays put while those edges move, so its depth changes by that edge's shift.", "At a charge of −1, with three unpaired electrons and 67% of the atoms' spin on one Ni, it has 4 C at 1.97 Å, where Si had 4 C at 1.89 Å. At a charge of 0, with two unpaired electrons and 68% of the atoms' spin on one Ni, it has 4 C at 1.95 Å, where Si had 4 C at 1.89 Å. At a charge of +1, with one unpaired electron and 64% of the atoms' spin on one Ni, it has 4 C at 1.93 Å, where Si had 4 C at 1.89 Å. At a charge of +2, it has 4 C at 1.91 Å, where Si had 4 C at 1.89 Å.", "At a charge of −1 the defect can capture a hole from the valence-band top, which frees 1.44 eV. The atoms then move, by 0.7 amu^½ Å in mass-weighted distance, and give 0.25 eV to phonons, so the emission peaks at 1.19 eV. Of that relaxation, 0.05 eV is the correction for the cell's size, mostly for the ions' polarisation beyond it. The motion and its forces are only those within the cell. By the forces that set off that motion, the phonons' mean energy is 89 meV, and so the Huang–Rhys factor is 2.8. That makes the band 0.35 eV wide at half its height in the cold, and 0.36 eV at 300 K. The two states' parabolas cross 1.4 eV up, which is the classical barrier to capture without light. Any error in HSE06's gap passes into these energies. Stiff modes rule the phonons' mean energy, so the Huang–Rhys factor is a lower bound. This isn't the light of a transition within Ni's own d or f shells, which wasn't calculated. In our tests in GaN, this method's emission peaks were 0.15 to 0.9 eV too low.", "Where Ni has a partly filled d or f shell, its levels are less sure, since r²SCAN misplaces such a shell. That near the valence-band top, and at so high a charge, (+2/+1) may not lie in the gap at all, given the error of the correction for the cell's size.", "With the Fermi level at the valence-band top, the formation energy is 15.04 eV at a charge of −4. By these runs that charge is never stable, and in a larger cell the defect may not keep it.", "The level (+2/+1) lies inside r²SCAN's own valence band, and would leave the gap if it moved with that edge to HSE06's. Only the nearest neighbours are listed, so longer bonds may be left out. HSE06 often makes so wide a gap too narrow, by a few tenths of an eV or, in the widest, by over 2 eV, so levels may lie further from one edge or both than is given, and one just inside the true gap may be missed. The edges' error also passes into the formation energies of charged states, and of those with a shallow or localised carrier."]}, "run_times": {"this_property": ["Our DFT code, r²SCAN single point (16 atoms, 64 k-points): 6 s on 4 vCPUs (Intel Xeon 6975P-C).", "Our DFT code, HSE06 single point with band energies (16 atoms, 64 k-points, bands at 1 k-point): 32 s on 16 vCPUs (Intel Xeon).", "Our DFT code, r²SCAN single point with band energies (16 atoms, 121 k-points, bands at 4 k-points): 5 s on 4 vCPUs (AMD EPYC 9R45).", "Our DFT code, r²SCAN DFPT Γ-point phonons, permittivity and Born charges with their ground state (16 atoms, 64 k-points, further k-points of its own for the field's response): 25 s on 16 vCPUs (AMD EPYC).", "pydefect, finite-size charge corrections, 38 runs: 2 to 5 s each on 4 vCPUs (AMD EPYC), summing to 1.9 min.", "Its runs, timed or not, include those on the perfect crystal, and any on an element, but not those behind its hull of competing phases."]}}